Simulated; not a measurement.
{"formula": "Ba(BrO3)2", "space_group": "Fdd2", "property": "relaxed structure and formation energy", "method": {"name": "r²SCAN", "program": "dft", "known_error": "On oxides and halides in our tests, it missed measured formation enthalpies by 0.07 eV per atom and volumes by 1% on average. Its competing phases and elements may have used any of our builds. Put on one zero, their energies agreed within 0.13 meV per atom in nine of ten, but about one magnetic run in fifty ended in another state."}, "notes": ["A learned potential took the relaxation's first steps, and DFT finished it. No distortion of lower symmetry was looked for, except any that an order of spins or orbitals brings, so the crystal may be unstable against one.", "The hull is built from a list of measured and predicted phases of these elements, in the same method. Most of those were relaxed by a learned potential and then loosely by DFT, which in a few left the potential's cell as it was.", "A label such as O1 counts that element's sites, in the structure's order.", "The formation energy is relative to bcc Ba, solid Br₂ and O₂ molecules.", "A real form can lie above another if it is made at high pressure or temperature. DFT can also misrank two forms, as r²SCAN puts rutile above anatase, and hcp Co above bcc.", "The gap in r²SCAN is typically 20 to 30% too narrow, by our tests."], "structure": {"cell": {"a": 12.192, "b": 13.639, "c": 7.847}, "sites": [["Ba", "8a", 0, 0, 0], ["Br", "16b", 0.0549, 0.2298, 0.6935], ["O", "16b", 0.023, 0.3672, 0.235], ["O", "16b", 0.0386, 0.1916, 0.1206], ["O", "16b", 0.1241, 0.4476, 0.7738]], "relaxed_in": "r²SCAN", "before_relaxation": {"source": "a calculated one from the Materials Project", "space_group": "Fdd2", "cell": {"a": 12.195, "b": 13.678, "c": 7.853}, "sites": [["Ba", "8a", 0, 0, 0], ["Br", "16b", 0.0553, 0.2292, 0.6945], ["O", "16b", 0.0246, 0.3671, 0.2355], ["O", "16b", 0.0378, 0.1916, 0.1205], ["O", "16b", 0.123, 0.4461, 0.7753]]}}, "values": {"formation_energy_eV_per_atom": -0.737, "energy_above_hull_meV_per_atom": 131, "cohesive_energy_eV_per_atom": 3.15, "band_gap_eV": 5.0, "gap_is_direct": false, "least_direct_gap_eV": 5.09, "density_g_per_cm3": 4.0, "volume_Å3_per_atom": 18.12, "magnetic_order": "none", "dimensions_of_bonding": 3, "is_polar": true, "nearest_neighbours_Å": {"Br–O": 1.65, "Ba–O": 2.72}, "neighbours": {"Ba": "10 O at 2.72 to 3.20 Å", "Br": "3 O (1 at 1.65, 1 at 1.66 and 1 at 1.67 Å) [BrO₃ trigonal pyramid]", "O1": "1 Br at 1.66 Å and 2 Ba at 2.77 and 3.20 Å", "O2": "1 Br at 1.67 Å and 2 Ba at 2.82 and 2.88 Å", "O3": "1 Br at 1.65 Å and 1 Ba at 2.72 Å"}, "lowest_mixture_of_other_formulas": [{"formula": "O2", "space_group": "C2/m", "share_of_atoms": 0.667, "formation_energy_eV_per_atom": -0.028, "structure_is_from": "the Materials Project"}, {"formula": "BaBr2", "space_group": "Pnma", "share_of_atoms": 0.333, "formation_energy_eV_per_atom": -2.547, "structure_is_from": "the Materials Project"}], "energy_above_that_mixture_meV_per_atom": 131}, "measured": ["Measured on Ba(BrO3)2 (phase not stated): formation enthalpy -752.66 kJ/mol (298 K).", "Measured on Ba(BrO3)2 (phase not stated): formation enthalpy -171.65 kcal/mol, or -0.82705 eV/atom (298 K).", "Measured on Ba(BrO3)2 (phase not stated): formation enthalpy -171.65 kcal/mol (298 K).", "Measured on BaBr2O6 (C2/c): volume 17.99 Å³/atom (diffraction)."], "notes_on_the_results": {"notes": ["Through its 10 O, Ba shares edges with 4 Ba and 2 Br, and corners with 6 Br. Through its 3 O, Br shares an edge with 1 Ba, and corners with 3 Ba.", "Another structure of this formula, a measured one (COD 7222997) in space group C2/c, lies 12 meV per atom below the crystal. That structure has a formation energy of −0.749 eV per atom and 18.2 Å³ per atom, and is listed with 18 atoms in its primitive cell. On its own mesh of k-points, that structure's gap is 4.9 eV in r²SCAN.", "The relaxed crystal is itself among the listed phases, one from the Materials Project, and the Materials Project or the COD lists a sample in its space group.", "No moments survive from a start with parallel spins.", "The band gap is indirect, from Γ to a point near k = (0.8, 0, 0). The least direct gap lies at a point near k = (0.67, 0, 0). Here k is in the reciprocal axes of the conventional cell."]}, "run_times": {"relaxation_and_ground_state": ["r²SCAN single point, 2 runs (18 atoms): 17 s (5×5×5 k-mesh) and 19 s (32 k-points, spin-polarised) on 4 vCPUs.", "r²SCAN relaxation (18 atoms, 32 k-points, 8 steps): 28 s on 4 vCPUs (Intel Xeon 6975P-C).", "r²SCAN single point with band energies (18 atoms, 32 k-points, bands at 66 k-points): 12 s on 16 vCPUs (AMD EPYC).", "r²SCAN single point with band energies (18 atoms, 32 k-points, bands at 21 k-points): 19 s on 4 vCPUs (AMD EPYC).", "Together these used 8.7 vCPU-minutes."]}}